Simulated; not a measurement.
{"formula": "TaWCr4", "space_group": "F-43m", "property": "magnetic moments under pressure", "method": {"name": "r²SCAN, from cells of slightly less and more volume with the shape and atoms relaxed, at 0 K", "program": "dft", "known_error": "In our tests of r²SCAN on three strongly magnetic metals, the net moment's fall with pressure was within 12% of the measured one in two of them, but three times too small in YFe₂, and in 29 crystals whose d ln m/d ln V was 1 or more, another meta-GGA found no magnetic order in half, and typically differed by a factor of two in the rest."}, "notes": ["The values leave out spin–orbit coupling.", "The remaining notes are on the crystal's structure and ground state.", "r²SCAN puts the magnetic metals Cr, Fe and Co too low in energy beside many of their compounds, so one that has been made can seem unstable, most of all where that element is among its competing phases."], "caution": "The crystal's structure or ground state is in some doubt; see the notes after the results.", "values": {"log_moment_slope_with_log_volume": null, "hydrostatic_bulk_modulus_GPa": 275}, "structure": {"cell": {"a": 6.83}, "sites": [["Ta", "4a", 0, 0, 0], ["W", "4c", 0.25, 0.25, 0.25], ["Cr", "16e", 0.6248, 0.6248, 0.6248]], "relaxed_in": "r²SCAN", "starting_structure": "a calculated one from the Alexandria database"}, "ground_state": {"method": "r²SCAN", "program": "dft", "energy_above_hull_meV_per_atom": 207, "magnetic_order": "ferromagnetic", "kind_of_order_is_decided_in_this_method": false}, "notes_on_the_results": {"notes": ["With 2% less and more volume (steps of 0.02 in ln V), and the shape and atoms relaxed, in the same magnetic order, the pressure changes by +5.73 and −5.28 GPa, which is a bulk modulus of 275 GPa.", "The remaining notes are on the crystal's structure and ground state.", "The magnetic order is undecided, since the lowest states are too close to rank with confidence. DFT often gives a metal weak moments that the real one lacks, so this one's may not be real.", "The moments vanish in a run with spin–orbit coupling, so the magnetic order that is given may exist only without it.", "The run with spin–orbit coupling was repeated from larger moments and by direct minimisation, which found no state that keeps the moments. No other order of spins was started."]}, "run_times": {"this_property": ["r²SCAN relaxation in a fixed cell, 3 runs (6 atoms, 10×10×10 k-mesh, spin-polarised, 3 steps): 8 to 13 s each on 16 vCPUs, summing to 29 s."]}}